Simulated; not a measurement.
{"formula": "Li3Pm2DySe6", "space_group": "C2/m", "property": "relaxed structure and formation energy", "method": {"name": "r²SCAN", "program": "our DFT code", "known_error": "On compounds of trivalent lanthanides with 4f in the core in our tests, it missed measured volumes by 1.5% and five formation enthalpies by 0.1 eV per atom on average. Its competing phases and elements may have used any of our builds. Put on one zero, their energies agreed within 0.13 meV per atom in nine of ten, but about one magnetic run in fifty ended in another state."}, "notes": ["A learned potential took the relaxation's first steps, and DFT finished it. No distortion of lower symmetry was looked for, except any that an order of spins or orbitals brings, so the crystal may be unstable against one.", "The hull is built from a list of measured and predicted phases of these elements, in the same method. Most of those were relaxed by a learned potential and then loosely by DFT, which in a few left the potential's cell as it was.", "The density takes Pm's mass number as 145.", "A label such as Li1 counts that element's sites, in the structure's order.", "The formation energy is relative to bcc Li, double hcp Pm, hcp Dy (taken without spin, though weak 5d moments would lower that metal by about 20 meV per atom in r²SCAN with 4f frozen) and trigonal Se.", "Our list of phases has no other structure of this formula, so none was compared.", "Pm and Dy are calculated as trivalent, with their 4f electrons held in the core, so those moments and levels are left out. Their PAW files are pslibrary's, regenerated with an added f projector that was set by agreement with VASP.", "Holding 4f in the core leaves false steps in formation energy from one lanthanide to the next. The energy above the hull mostly cancels these steps. A frozen 4f shell overstates the lanthanides' contraction. In our r²SCAN tests against measured cells, insulators' volumes were typically 2% too large with Pr or Nd and 1 to 2% too small with Dy to Tm, against 0.5% too large with Y, La or Lu.", "Promethium has no stable isotope, so this crystal is radioactive.", "The gap in r²SCAN is typically 20 to 30% too narrow, by our tests."], "values": {"formation_energy_eV_per_atom": -1.94, "energy_above_hull_meV_per_atom": 2, "band_gap_eV": 1.82, "gap_is_direct": false, "least_direct_gap_eV": 2.33, "density_g_per_cm3": 5.44, "volume_Å3_per_atom": 24.09, "magnetic_order_without_4f_moments": "none", "dimensions_of_bonding": 3, "is_polar": false, "nearest_neighbours_Å": {"Li–Se": 2.83, "Dy–Se": 2.86, "Pm–Se": 2.93}, "neighbours": {"Li1": "6 Se (4 at 2.85 and 2 at 2.91 Å) [LiSe₆ octahedron]", "Li2": "6 Se (2 at 2.83, 2 at 2.85 and 2 at 2.94 Å) [LiSe₆ octahedron, angles 86 to 93°]", "Pm": "6 Se at 2.93 Å [PmSe₆ octahedron]", "Dy": "6 Se (2 at 2.86 and 4 at 2.87 Å) [DySe₆ octahedron]", "Se1": "3 Li (2 at 2.83 and 1 at 2.91 Å), 1 Dy at 2.86 Å and 2 Pm at 2.93 Å", "Se2": "3 Li (2 at 2.85 and 1 at 2.94 Å), 1 Dy at 2.87 Å and 2 Pm at 2.93 Å"}, "lowest_mixture_of_other_formulas": [{"formula": "LiPmSe2", "space_group": "R-3m", "share_of_atoms": 0.667, "formation_energy_eV_per_atom": -1.931, "structure_is_by_analogy": true}, {"formula": "LiDySe2", "space_group": "R-3m", "share_of_atoms": 0.333, "formation_energy_eV_per_atom": -1.963, "structure_is_from": "the Materials Project"}], "energy_above_that_mixture_meV_per_atom": 2}, "structure": {"cell": {"a": 7.157, "b": 12.4, "c": 6.935, "beta": 110.07}, "sites": [["Li", "2a", 0, 0, 0], ["Li", "4g", 0, 0.3365, 0], ["Pm", "4h", 0, 0.1669, 0.5], ["Dy", "2d", 0, 0.5, 0.5], ["Se", "4i", 0.2579, 0, 0.7537], ["Se", "8j", 0.2481, 0.3369, 0.7552]], "relaxed_in": "r²SCAN", "before_relaxation": {"source": "a calculated one from the Alexandria database", "space_group": "C2/m", "cell": {"a": 7.175, "b": 12.428, "c": 6.939, "beta": 110.15}, "sites": [["Li", "2a", 0, 0, 0], ["Li", "4g", 0, 0.3355, 0], ["Pm", "4h", 0, 0.1669, 0.5], ["Dy", "2d", 0, 0.5, 0.5], ["Se", "4i", 0.2582, 0, 0.7555], ["Se", "8j", 0.2491, 0.3366, 0.757]]}}, "notes_on_the_results": {"notes": ["Through its 6 Se, each Li shares edges with 6 Li, 4 Pm and 2 Dy, and corners with 4 Pm and 2 Dy. Through its 6 Se, Pm shares edges with 6 Li, 3 Pm and 3 Dy, and corners with 6 Li. Through its 6 Se, Dy shares edges with 6 Li and 6 Pm, and corners with 6 Li.", "No moments survive from a start with parallel spins.", "The band gap is indirect, from Γ to the zone-boundary point k = (0, 1, 0). The least direct gap lies at the zone-boundary point k = (0.5, 0.5, −0.5). Here k is in the reciprocal axes of the conventional cell."]}, "run_times": {"relaxation_and_ground_state": ["The learned potential PET-OMat, first guess at the structure, which DFT may not use (12 atoms): 11 s on 4 vCPUs (AMD EPYC).", "Our DFT code, r²SCAN single point, 2 runs (12 atoms): 32 s (36 k-points, spin-polarised) and 48 s (135 k-points) on 4 vCPUs (Intel Xeon).", "Our DFT code, r²SCAN relaxation (12 atoms, 36 k-points, 6 steps): 26 s on 4 vCPUs (Intel Xeon).", "Our DFT code, r²SCAN single point with band energies (12 atoms, 36 k-points, bands at 65 k-points): 9 s on 16 vCPUs (Intel Xeon).", "Our DFT code, r²SCAN single point with band energies, 2 runs (12 atoms, 36 k-points): 28 s (bands at 15 k-points) and 35 s (bands at 32 k-points) on 4 vCPUs (Intel Xeon).", "Together these used 14 vCPU-minutes."]}}